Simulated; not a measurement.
{"formula": "Sb2Se", "space_group": "P-3m1", "property": "shifts of the vibrations at Γ with pressure", "method": {"name": "harmonic modes at Γ, from force constants by displacements in r²SCAN+rVV10, in cells with 2% less and more volume, with the shape and atoms relaxed", "program": "The DFT code, with our own scripts for the modes and their slopes", "known_error": "In our only test on a metal, Sb, the slope was nearly twice the measured one, while in 14 insulators without moments, half of 62 measured slopes, all under 10 cm⁻¹ per GPa, were met within 0.4."}, "notes": ["A Grüneisen parameter is −d ln ν/d ln V, and a slope is that times the frequency over the bulk modulus, both at zero pressure and 0 K.", "Under 50 cm⁻¹ neither a Grüneisen parameter nor a slope counts as a value, since a small error in the forces can change them much.", "In our tests, two codes' Grüneisen parameters differed by up to 0.15 for lines above 170 cm⁻¹, and mostly by up to 0.4 for those from 90 to 150, and none under 90 was compared. For a line near 90 cm⁻¹ that pressure softens fast, they were −5.9 and −4.4.", "In our tests on 20 non-magnetic metals in r²SCAN, 1.5 times the k-points along each axis changed the highest line's Grüneisen parameter by 3% or less in 18, and by 10 and 14% in the other two.", "The k-points can move a metal's low modes far: in our tests a denser mesh raised one by half in one metal, and made a large imaginary one real in another.", "The values leave out spin–orbit coupling."], "caution": "Some of these results are doubtful; see the notes after them.", "structure": {"cell": {"a": 4.173, "c": 17.314}, "sites": [["Sb", "2c", 0, 0, 0.3368], ["Sb", "2d", "1/3", "2/3", 0.1031], ["Sb", "2d", "1/3", "2/3", 0.4276], ["Se", "1a", 0, 0, 0], ["Se", "2d", "1/3", "2/3", 0.8112]], "relaxed_in": "r²SCAN+rVV10", "starting_structure": "a calculated one, made by putting other elements into a structure from the Materials Project or the Crystallography Open Database and relaxing it with the learned potential PET-OMat"}, "values": {"highest_mode_slope_cm-1_per_GPa": -0.3, "highest_mode_gruneisen_parameter": -0.04, "least_gruneisen_parameter_of_modes_from_50_cm-1": -0.3, "modes": [{"frequency_cm-1": 22, "symmetry": "Eu", "allowed_in": "infrared", "gruneisen_parameter": null, "slope_cm-1_per_GPa": null, "kinetic_energy_and_motion": "Sb 91%"}, {"frequency_cm-1": 32, "symmetry": "A2u", "allowed_in": "infrared", "gruneisen_parameter": null, "slope_cm-1_per_GPa": null, "kinetic_energy_and_motion": "Sb 73%, Se 27%"}, {"frequency_cm-1": 38, "symmetry": "Eg", "allowed_in": "Raman", "gruneisen_parameter": null, "slope_cm-1_per_GPa": null, "kinetic_energy_and_motion": "Sb 98%"}, {"frequency_cm-1": 44, "symmetry": "A1g", "allowed_in": "Raman", "gruneisen_parameter": null, "slope_cm-1_per_GPa": null, "kinetic_energy_and_motion": "Sb 99%"}, {"frequency_cm-1": 50, "symmetry": "Eg", "allowed_in": "Raman", "gruneisen_parameter": null, "slope_cm-1_per_GPa": null, "kinetic_energy_and_motion": "Sb 81%, Se 19%"}, {"frequency_cm-1": 78, "symmetry": "Eu", "allowed_in": "infrared", "gruneisen_parameter": 4.4, "slope_cm-1_per_GPa": 11.3, "kinetic_energy_and_motion": "Se 67%, Sb 33%; stretches Sb–Se"}, {"frequency_cm-1": 79, "symmetry": "A1g", "allowed_in": "Raman", "gruneisen_parameter": 1.2, "slope_cm-1_per_GPa": 3.1, "kinetic_energy_and_motion": "Sb 51%, Se 49%"}, {"frequency_cm-1": 118, "symmetry": "Eg", "allowed_in": "Raman", "gruneisen_parameter": 0.6, "slope_cm-1_per_GPa": 2.5, "kinetic_energy_and_motion": "Se 79%, Sb 21%; stretches Sb–Se"}, {"frequency_cm-1": 132, "symmetry": "Eu", "allowed_in": "infrared", "gruneisen_parameter": 0.4, "slope_cm-1_per_GPa": 1.8, "kinetic_energy_and_motion": "Se 99%; stretches Sb–Se"}, {"frequency_cm-1": 150, "symmetry": "A2u", "allowed_in": "infrared", "gruneisen_parameter": 0.4, "slope_cm-1_per_GPa": 1.7, "kinetic_energy_and_motion": "Se 99%; stretches Sb–Se"}, {"frequency_cm-1": 154, "symmetry": "Eg", "allowed_in": "Raman", "gruneisen_parameter": -0.1, "slope_cm-1_per_GPa": -0.5, "kinetic_energy_and_motion": "Sb 100%; stretches Sb–Sb"}, {"frequency_cm-1": 162, "symmetry": "Eu", "allowed_in": "infrared", "gruneisen_parameter": 0.1, "slope_cm-1_per_GPa": 0.6, "kinetic_energy_and_motion": "Sb 100%; stretches Sb–Sb"}, {"frequency_cm-1": 164, "symmetry": "A2u", "allowed_in": "infrared", "gruneisen_parameter": -0.1, "slope_cm-1_per_GPa": -0.8, "kinetic_energy_and_motion": "Sb 51%, Se 49%; stretches Sb–Se"}, {"frequency_cm-1": 185, "symmetry": "A1g", "allowed_in": "Raman", "gruneisen_parameter": -0.3, "slope_cm-1_per_GPa": -1.8, "kinetic_energy_and_motion": "Sb 85%, Se 15%; stretches Sb–Sb"}, {"frequency_cm-1": 190, "symmetry": "A1g", "allowed_in": "Raman", "gruneisen_parameter": 0.04, "slope_cm-1_per_GPa": 0.2, "kinetic_energy_and_motion": "Sb 65%, Se 35%; stretches Sb–Se"}, {"frequency_cm-1": 190, "symmetry": "A2u", "allowed_in": "infrared", "gruneisen_parameter": -0.04, "slope_cm-1_per_GPa": -0.3, "kinetic_energy_and_motion": "Sb 99%; stretches Sb–Sb"}], "bulk_modulus_GPa": 31, "percent_change_of_axes_for_1_percent_of_volume": {"a": 0.08, "c": 0.85}}, "ground_state": {"method": "r²SCAN+rVV10", "program": "dft", "energy_above_hull_meV_per_atom": 20, "magnetic_order": "none"}, "notes_on_the_results": {"notes": ["If it's really a metal, free electrons largely hide the infrared lines.", "A separate calculation of its harmonic spectrum, by frozen waves, found no imaginary mode at its own wavevectors.", "The remaining notes are on the crystal's structure and ground state.", "The ground state's bands, in r²SCAN+rVV10, touch or overlap only slightly, and that functional can close a real gap."]}, "run_times": {"this_property": ["r²SCAN+rVV10 relaxation in a fixed cell, 7 runs (9 atoms, 441 k-points): from 4 s (1 step) to 39 s (5 steps) on 16 vCPUs, summing to 2.0 min.", "r²SCAN+rVV10 finite-difference Γ-point phonons with their ground state, 3 runs (9 atoms, 441 k-points): 2.4 to 5.0 min each on 16 vCPUs, summing to 12 min.", "Together these used 3.8 vCPU-hours."]}}